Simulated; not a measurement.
{"formula": "Rb3Mn2Br8", "space_group": "R-3m", "property": "magnetocrystalline anisotropy and orbital moments", "method": {"name": "r²SCAN with spin–orbit coupling, by second variation with a local stand-in for r²SCAN's exchange–correlation kernel in the spins' response", "program": "dft", "known_error": "On 20 ferromagnetic metals in our tests, given their measured structures and orders, it had the measured easy direction for 15 and the anisotropy constant within a factor of two for 10, but another order can reverse its sign."}, "notes": ["These values belong to the calculated collinear order, which may well not be the real one, and another order would have others.", "The finest k-mesh has 864 points, with 242 empty bands and a smearing of 0.1 eV.", "An element's sites are numbered as they come in the structure.", "The remaining notes are on the crystal's structure and ground state.", "r²SCAN+U+rVV10 can choose the wrong magnetic order, or give one to a crystal that really has none."], "caution": "The crystal's structure or ground state is in some doubt; see the notes after the results.", "structure": {"cell": {"a": 7.372, "c": 28.85}, "sites": [["Rb", "3a", 0, 0, 0], ["Rb", "6c", 0, 0, 0.2047], ["Mn", "6c", 0, 0, 0.4033], ["Br", "6c", 0, 0, 0.3186], ["Br", "18h", 0.1579, 0.8421, 0.1041]], "relaxed_in": "r²SCAN+U+rVV10 (U = 1.7 eV on Mn)", "starting_structure": "a calculated one from the Alexandria database"}, "values": {"anisotropy_constant_MJ_per_m3": null}, "ground_state": {"method": "r²SCAN+U+rVV10", "program": "dft", "energy_above_hull_meV_per_atom": 82, "magnetic_order": "ferromagnetic", "kind_of_order_is_decided_in_this_method": false}, "notes_on_the_results": {"notes": ["None of the figures below is given as a value, since it is an oxide or a halide that comes out as a metal, which is often false and then spoils the anisotropy.", "Spin–orbit coupling is added to the collinear state by second variation. In r²SCAN the spin moments within atomic spheres are Mn 4.10 μB. This calculation leaves out the U, so its moments and gap differ from the ground state's. The net spin moment gives μ₀M = 0.23 T.", "The easy axis comes out as c. Spins at right angles to it, along a, cost 4.20 meV per magnetic atom more, so K = 2.97 MJ/m³, to within about 0.23 from the k-points and their smearing.", "Orbital moments within atomic spheres, in second variation, with the spins along c and then along a, and positive where parallel to the atom's spin: Mn 0.035 and 0.033; Br1 −0.012 and −0.006; Br2 0.027 and 0.009 μB.", "The remaining notes are on the crystal's structure and ground state.", "The magnetic order is undecided, since the lowest states are too close to rank with confidence.", "The crystal comes out as a metal with its U, which suits insulators: a U favours moments, and an order of charges or orbitals that would open a gap can be missed."]}, "run_times": {"this_property": ["r²SCAN single point with force-theorem magnetic anisotropy, 2 runs (13 atoms, 108 k-points, spin-polarised): 74 s and 6.4 min (864-point k-mesh for the non-self-consistent bands) on 16 vCPUs (Intel Xeon).", "pymatgen, Ewald sums of magnetic dipoles: 1 s on 4 vCPUs (Intel Xeon).", "Together these used 2.0 vCPU-hours."]}}